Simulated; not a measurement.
{"reaction": "Mo(OH)4 → Mo(OH)3 + OH", "what": "Loss of OH from tetrahydroxomolybdenum as a radical, in the gas", "ligands": {"OH": "hydroxo"}, "about": "Each species is calculated as one uncharged molecule in vacuum, in its lowest form found, whatever its form in a real solid, liquid or vapour. Molecules are chosen to fill series, and some have never been made.", "series": ["Loss of OH from M(OH)4 as a radical, in the gas", "Loss of X from MoX4 as a radical, in the gas", "Loss of OH from Mo(OH)ₙ as a radical, in the gas"], "method": {"program": "The DFT code, in Gaussian basis sets, with all electrons and scalar relativity (X2C).", "structures": "Shapes, conformers and spins were searched with the learned potential OrbMol-v2. The lowest few of each spin were then relaxed in PBE0-D3(BJ), which also gave the harmonic vibrations. That used x2c-TZVPPall on C and H, and the energies' basis on other atoms.", "energies": "Single points on those structures, each with a search for lower electronic states, in x2c-TZVPPall (quadruple zeta from K on) with added diffuse functions, and with no counterpoise correction. Open shells are unrestricted, and so is a singlet where that lowers it. Each species has the spin that is lowest in ωB97M-V, which is the main method. ωB97M(2) is a double hybrid. Its second-order term can fail badly for a partly filled d shell, above all in the first row.", "CCSD(T)": "On restricted Hartree–Fock orbitals, in x2c-TZVPPall, plus MP2's change on going to x2c-QZVPPall with added diffuse functions. Hf to Hg instead have cc-pwCVTZ-PP and cc-pwCVQZ-PP, with core potentials. The valence is correlated, with any shells just under it, and the rest is frozen. It isn't extrapolated to a complete basis.", "thermal_terms": "An ideal gas at 1 bar, of rigid rotors with PBE0-D3(BJ)'s unscaled harmonic vibrations. The entropy of modes under about 100 cm⁻¹ is damped by Grimme's formula. Only one conformer counts, so entropies and free energies of floppy molecules are rough. All the methods share these terms, and the spin–orbit shift.", "charges_and_bond_orders": "Intrinsic charges and spin populations come from the DFT code's own form of intrinsic atomic orbitals, and bond orders are Wiberg–Mayer indices in similar orbitals.", "spin_orbit_coupling": "Its shift is that of self-consistent two-component PBE0, in a triple-zeta basis with spin–orbit core potentials on heavy atoms. A light degenerate radical has its first-order lowering instead, and a free F, Cl or Br atom has its hydride's shift plus that lowering (an atom's from the DFT code's built-in PBE atom)."}, "check_against_measurements": "This reaction counts as unchecked, as the check had too few cases like it. On 30 measured transition metals' bond enthalpies (nearly all to F, Cl or methyl, and none of them to Zr or Hf), ωB97M-V is off by a mean of 18 kJ/mol (4.8%), and passes the marks that were set beforehand.", "check_of_the_search": "Of 139 random reactions that were searched again, with 2.5 times the effort and other random starts, 0 of 263 species and 2 of 32 saddles came out over 4 kJ/mol lower. The largest fall in a barrier was 41 kJ/mol (13%). The reaction enthalpies moved by a mean of 0.1 kJ/mol (0.04%). That leaves out 1 whose repeat hadn't ended.", "products_less_reactants": {"enthalpy_at_298_K_kJ_per_mol": {"ωB97M-V": 349.8, "PBE0-D3(BJ)": 342.7, "r²SCAN-D4": 358.1, "ωB97M(2)": 354.3, "CCSD(T)": 345.9}, "agreement": "The 5 values agree on its sign. They span 15 kJ/mol, or 4% of ωB97M-V's.", "its_parts_kJ_per_mol": {"ωB97M-V electronic energy": 359.6, "spin–orbit shift": -0.8, "PBE0-D3(BJ) zero-point energy": -12.3, "heating to 298 K": 3.3}, "PBE0-D3(BJ)_entropy_at_298_K_J_per_mol_K": 142, "ωB97M-V_Gibbs_energy_at_1_bar_kJ_per_mol": {"298 K": 307, "500 K": 277, "700 K": 247}, "D3(BJ)_dispersion's_part_of_PBE0's_value_kJ_per_mol": 5.1}, "the_broken_bond_in_PBE0-D3(BJ)": {"ligand": "OH", "distances_Å": {"Mo–O": 1.933}, "bond_order": 0.9, "relaxed_force_constant_N_per_m": 335, "ligand's_intrinsic_charge_e": -0.43, "ligand's_Bader_charge_e": -0.58, "electronic_energy_to_part_the_unrelaxed_fragments_kJ_per_mol": 363, "their_relaxation_afterwards_kJ_per_mol": {"the rest": -10, "the ligand": 0}}, "ceilings_on_the_rate": {"method": "A rough ceiling, as no path was searched: the equilibrium constant, times the rate at which the two products would rejoin if every collision of hard spheres 5 Å across did so, and at most kT/h. A barrier to rejoining, a change of spin or the need to line up makes the real rate lower, perhaps by powers of ten. It's the forward rate alone, in the high-pressure limit, so a small molecule at a reactor's pressure can be far slower, and a surface far faster. The rates aren't checked against measurements, and an error of 10 kJ/mol changes one 8-fold at 300 °C. The methods share their entropies, whose error can be tenfold too, and isn't in the spread.", "200 °C": {"log10_of_the_rate_per_s": {"ωB97M-V": -21.1, "PBE0-D3(BJ)": -20.3, "r²SCAN-D4": -22.0, "ωB97M(2)": -21.6, "CCSD(T)": -20.6}, "spread_across_methods_in_powers_of_ten": 1.7, "in_ωB97M-V": {"set_by": "the products' parting", "ΔH_kJ_per_mol": 349, "log10_of_the_prefactor_of_exp(−ΔH/RT)_per_s": 17.5}}, "300 °C": {"log10_of_the_rate_per_s": {"ωB97M-V": -14.3, "PBE0-D3(BJ)": -13.7, "r²SCAN-D4": -15.1, "ωB97M(2)": -14.7, "CCSD(T)": -14.0}, "spread_across_methods_in_powers_of_ten": 1.4, "in_ωB97M-V": {"set_by": "the products' parting", "ΔH_kJ_per_mol": 349, "log10_of_the_prefactor_of_exp(−ΔH/RT)_per_s": 17.5}}, "400 °C": {"log10_of_the_rate_per_s": {"ωB97M-V": -9.6, "PBE0-D3(BJ)": -9.0, "r²SCAN-D4": -10.2, "ωB97M(2)": -9.9, "CCSD(T)": -9.3}, "spread_across_methods_in_powers_of_ten": 1.2, "in_ωB97M-V": {"set_by": "the products' parting", "ΔH_kJ_per_mol": 348, "log10_of_the_prefactor_of_exp(−ΔH/RT)_per_s": 17.4}}}, "species": [{"species": "Mo(OH)4", "name": "tetrahydroxomolybdenum", "formula": "H4MoO4", "spin": "triplet", "⟨S²⟩_in_ωB97M-V": 2.007, "spins_tried": ["singlet", "triplet"], "electronic_energies_of_other_low_spins_over_this_one_kJ_per_mol": {"broken-symmetry singlet (a mixture of spins, with ⟨S²⟩ = 0.78 in ωB97M-V)": {"ωB97M-V": 25.7, "PBE0-D3(BJ)": 29.6, "r²SCAN-D4": 30.9, "ωB97M(2)": 23.5}}, "starts_relaxed": {"by the learned potential": 66, "by DFT, until clearly higher": 5}, "in_PBE0-D3(BJ)": {"bonds_to_the_centre": [{"ligand": "OH", "count": 3, "distances_Å": {"Mo–O": 1.884}, "bond_order": 0.93, "relaxed_force_constant_N_per_m": 385, "ligand's_intrinsic_charge_e": -0.39}, {"ligand": "OH", "count": 1, "distances_Å": {"Mo–O": 1.933}, "bond_order": 0.9, "relaxed_force_constant_N_per_m": 335, "ligand's_intrinsic_charge_e": -0.43}], "angles_degrees": {"O–Mo–O": [92, 101, 102, 116, 119]}, "centre's_charge_e": {"intrinsic": 1.64, "Bader": 2.27}, "centre's_intrinsic_spin_population": 1.83, "dipole_moment_D": 2.31, "highest_filled_level_eV": -5.82, "orbital_gap_eV": 4.33, "zero_point_energy_kJ_per_mol": 139.0, "entropy_at_298_K_J_per_mol_K": 383, "strongest_harmonic_infrared_bands_[cm⁻¹,km/mol]": [[418, 139], [462, 123], [690, 419], [723, 254], [3845, 120]], "atoms_Å": "Mo 0.000 0.000 0.000; O -1.526 -0.583 0.938; H -1.947 0.066 1.511; O -0.145 0.397 -1.839; H -0.266 1.305 -2.131; O -0.130 1.767 0.773; H 0.524 2.413 0.497; O 1.704 -0.550 0.593; H 2.234 0.027 1.149"}}, {"species": "Mo(OH)3", "name": "trihydroxomolybdenum", "formula": "H3MoO3", "spin": "quartet", "⟨S²⟩_in_ωB97M-V": 3.758, "spins_tried": ["doublet", "quartet"], "electronic_energies_of_other_low_spins_over_this_one_kJ_per_mol": {"broken-symmetry doublet (a mixture of spins, with ⟨S²⟩ = 1.57 in ωB97M-V)": {"ωB97M-V": 53.8, "PBE0-D3(BJ)": 61.1, "r²SCAN-D4": 49.8, "ωB97M(2)": 60.4}}, "starts_relaxed": {"by the learned potential": 66, "by DFT, until clearly higher": 11}, "in_PBE0-D3(BJ)": {"bonds_to_the_centre": [{"ligand": "OH", "count": 3, "distances_Å": {"Mo–O": 1.896}, "bond_order": 0.9, "relaxed_force_constant_N_per_m": 372, "ligand's_intrinsic_charge_e": -0.43}], "angles_degrees": {"O–Mo–O": [120]}, "centre's_charge_e": {"intrinsic": 1.29, "Bader": 1.79}, "centre's_intrinsic_spin_population": 2.93, "dipole_moment_D": 1.11, "highest_filled_level_eV": -6.21, "orbital_gap_eV": 4.29, "zero_point_energy_kJ_per_mol": 104.2, "entropy_at_298_K_J_per_mol_K": 342, "strongest_harmonic_infrared_bands_[cm⁻¹,km/mol]": [[379, 100], [399, 70], [425, 163], [684, 674], [3857, 249]], "atoms_Å": "Mo 0.000 0.000 0.000; O -0.403 -1.156 1.447; H 0.021 -1.044 2.301; O 1.499 -0.357 -1.106; H 1.404 -0.917 -1.881; O -1.112 1.492 -0.365; H -0.888 2.365 -0.034"}}, {"species": "OH", "name": "hydroxyl radical", "formula": "HO", "smiles": "[OH]", "spin": "doublet", "⟨S²⟩_in_ωB97M-V": 0.753}], "run_times": ["search over shapes, conformers and spins, with the learned potential OrbMol-v2, 3 runs (2 to 9 atoms): 14 to 105 s each on 4 vCPUs (AMD EPYC, Intel Xeon).", "PBE0-D3(BJ) relaxations and vibrations, in the DFT code, 3 runs (2 to 9 atoms): 5 to 1,798 s each on 4 vCPUs (AMD EPYC).", "single points in four functionals, with PBE0's charges and bond orders, in the DFT code, 5 runs (2 to 9 atoms): 8 to 182 s each on 4 vCPUs (AMD EPYC).", "PBE0 single points without and with spin–orbit coupling, in the DFT code, 3 runs (2 to 9 atoms): 4 to 41 s each on 4 vCPUs (AMD EPYC).", "CCSD(T) in a triple-zeta basis, and MP2 in a quadruple-zeta one, in the DFT code (9 atoms): 210 s on 16 vCPUs (AMD EPYC).", "CCSD(T) in a triple-zeta basis, and MP2 in a quadruple-zeta one, in the DFT code (7 atoms): 184 s on 8 vCPUs (AMD EPYC).", "CCSD(T) in a triple-zeta basis, and MP2 in a quadruple-zeta one, in the DFT code (2 atoms): 3 s on 4 vCPUs (AMD EPYC).", "PBE0-D3(BJ) single points of the two unrelaxed fragments, in the DFT code (7 atoms): 7 s on 4 vCPUs (AMD EPYC)."]}